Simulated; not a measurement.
{"formula": "Mg8CuZn2", "space_group": "C2/m", "property": "electric field gradients and quadrupole couplings", "method": {"name": "r²SCAN", "program": "dft", "known_error": "In our tests on 74 crystals, 83 quadrupole couplings of various elements lay typically 10% from the measured ones, and within 25% four times in five, though small ones can be far off."}, "notes": ["The gradients are for atoms at rest. Vzz is the tensor's principal value of largest size. A coupling is the size of eQVzz/h, for the isotope's tabulated quadrupole moment Q (Stone, IAEA, INDC(NDS)-0833, 2021). A site's number counts its element's sites in the structure's order."], "caution": "Some of these results are doubtful; see the notes after them.", "values": {"sites": {"Mg1": {"Vzz_1e21_V_per_m2": 1.8, "asymmetry": 0.34, "isotope": "25Mg", "quadrupole_coupling_size_MHz": 8.68, "highest_NQR_line_MHz": 2.55}, "Mg2": {"Vzz_1e21_V_per_m2": -0.26, "asymmetry": 0.59, "isotope": "25Mg", "quadrupole_coupling_size_MHz": 1.26, "highest_NQR_line_MHz": 0.357}, "Mg3": {"Vzz_1e21_V_per_m2": -0.57, "asymmetry": 0.59, "isotope": "25Mg", "quadrupole_coupling_size_MHz": 2.76, "highest_NQR_line_MHz": 0.782}, "Mg4": {"Vzz_1e21_V_per_m2": 0.79, "asymmetry": 0.62, "isotope": "25Mg", "quadrupole_coupling_size_MHz": 3.82, "highest_NQR_line_MHz": 1.08}, "Cu": {"Vzz_1e21_V_per_m2": -0.99, "asymmetry": 0.94, "Vzz_axis": "at 37° to its shortest bond (to Mg)", "isotope": "63Cu", "quadrupole_coupling_size_MHz": 5.28, "highest_NQR_line_MHz": 3.0}, "Zn": {"Vzz_1e21_V_per_m2": -1.61, "asymmetry": 0.9, "isotope": "67Zn", "quadrupole_coupling_size_MHz": 4.75, "highest_NQR_line_MHz": 1.28}}}, "structure": {"cell": {"a": 15.39, "b": 4.598, "c": 6.538, "beta": 112.67}, "sites": [["Mg", "4i", 0.1008, 0, 0.4359], ["Mg", "4i", 0.162, 0, 0.9337], ["Mg", "4i", 0.3106, 0, 0.7351], ["Mg", "4i", 0.4797, 0, 0.22], ["Cu", "2a", 0, 0, 0], ["Zn", "4i", 0.3194, 0, 0.3212]], "relaxed_in": "r²SCAN", "starting_structure": "a calculated one from the Alexandria database"}, "ground_state": {"method": "r²SCAN", "program": "dft", "energy_above_hull_meV_per_atom": 53, "magnetic_order": "none"}, "notes_on_the_results": {"notes": ["At Cu, a coarser mesh of k-points changes the gradient by 10%.", "By Löwdin's projections, Cu's d orbitals hold 9.87 electrons, and dxy + dx²−y² − (dxz + dyz)/2 − dz² is +0.01, with z along the axis of Vzz. These counts move charge from anions to cations, so they compare only between sites with like neighbours, and to about 0.03 electron. A positive imbalance makes Vzz more positive, but uneven p orbitals, which aren't counted, often outweigh it.", "At Mg1, Mg2, Mg3, Mg4 and Zn, a coarser mesh of k-points may change the gradient by up to a quarter, or by 0.04 × 10²¹ V/m² where it is small.", "Where the asymmetry is near 1, Vzz's sign and axis say little."]}, "run_times": {"this_property": ["r²SCAN single point with electric field gradients, 2 runs (11 atoms): 11 s (480 k-points) and 21 s (960 k-points) on 16 vCPUs (AMD EPYC).", "r²SCAN single point (11 atoms, 432 k-points): 13 s on 16 vCPUs (AMD EPYC).", "Together these used 12 vCPU-minutes."]}}